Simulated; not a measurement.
{"formula": "C38H36", "space_group": "P-1", "property": "relaxed structure and formation energy", "method": {"name": "r²SCAN+rVV10", "program": "dft", "known_error": "On molecular and organic crystals with hydrogen in our tests, none with a Hubbard U, it put 14 formation energies 0.1 eV per atom below their measured enthalpies, and made volumes 5% too small, on average. Its competing phases and elements may have used any of our builds. Put on one zero, their energies agreed within 0.13 meV per atom in nine of ten, but about one magnetic run in fifty ended in another state."}, "notes": ["The hull is built from a list of measured and predicted phases of these elements, in the same method. Most of those were relaxed by a learned potential and then loosely by DFT, which in a few left the potential's cell as it was.", "The formation energy leaves out zero-point energy, which matters with so much hydrogen.", "The cohesive energy is relative to free atoms, and not to free molecules.", "An organic compound can lie far above the hull and still keep, since its bonds change only over high barriers.", "The groups are judged by their atoms' distances, and leave out bonds to metals.", "A label such as C1 counts that element's sites, in the structure's order.", "The formation energy is relative to graphite and H₂ molecules.", "Our list of phases has no other structure of this formula, so none was compared."], "caution": "Some of these results are doubtful; see the notes after them.", "values": {"formation_energy_eV_per_atom": 0.014, "energy_above_hull_meV_per_atom": 170, "cohesive_energy_eV_per_atom": 5.08, "band_gap_eV": 1.3, "gap_is_direct": false, "least_direct_gap_eV": 1.49, "density_g_per_cm3": 1.23, "volume_Å3_per_atom": 9.0, "magnetic_order": "none", "covalent_groups_of_non_metals_per_formula_unit": {"C38H36": 1}, "dimensions_of_bonding": 0, "is_polar": false, "nearest_neighbours_Å": {"C–H": 1.08, "C–C": 1.25}, "neighbours": {"C1, C2, C3, C4, C7, C8, C16 and C17": "1 H at 1.08 to 1.09 Å and 2 C at 1.38 to 1.41 Å (C–C–C 120 to 122°)", "C5, C6, C10, C11 and C12": "3 C at 1.35 to 1.51 Å", "C9 and C13": "2 H at 1.09 to 1.10 Å (105 to 107° apart) and 2 C at 1.50 to 1.53 Å (C–C–C 113 to 116°)", "C14 and C19": "2 C at 1.25 to 1.35 Å (178° apart)", "C15 and C18": "3 H at 1.09 Å and 1 C at 1.52 to 1.53 Å", "H1, H2, H3, H4, H5, H6, H7, H8, H9, H10, H11, H12, H13, H14, H15, H16, H17 and H18": "1 C at 1.08 to 1.10 Å"}, "lowest_mixture_of_other_formulas": [{"formula": "CH4", "space_group": "I-43m", "share_of_atoms": 0.608, "formation_energy_eV_per_atom": -0.258, "structure_is_from": "the Materials Project"}, {"formula": "C", "share_of_atoms": 0.392}], "energy_above_that_mixture_meV_per_atom": 170}, "measured": ["Measured at 90 K: a = 6.233 Å, b = 7.819 Å, c = 15.060 Å, α = 93.85°, β = 96.35° and γ = 105.91° (Suzuki et al., Acta Crystallographica E, 2007; COD 2214763). The relaxed volume is 4.6% smaller. In the measured cell, the relaxed fractional coordinates put every atom but H within 0.16 Å of its measured place, and every H within 0.34 Å. A measured place of H is often rough, above all where it was found with X-rays, which hardly see H and put it too near the atom that it is bonded to.", "Measured: volume 9.43 Å³/atom (90 K, diffraction)."], "structure": {"cell": {"a": 6.138, "b": 7.636, "c": 15.049, "alpha": 93.8, "beta": 96.67, "gamma": 107.08}, "sites": [["C", "2i", 0.0016, 0.4523, 0.2549], ["C", "2i", 0.0158, 0.7904, 0.6159], ["C", "2i", 0.0832, 0.9361, 0.1501], ["C", "2i", 0.0903, 0.8318, 0.0721], ["C", "2i", 0.107, 0.1956, 0.3127], ["C", "2i", 0.1243, 0.5356, 0.6744], ["C", "2i", 0.1135, 0.3201, 0.2477], ["C", "2i", 0.1294, 0.6584, 0.6096], ["C", "2i", 0.2535, 0.3957, 0.6723], ["C", "2i", 0.2375, 0.0618, 0.31], ["C", "2i", 0.2517, 0.962, 0.2254], ["C", "2i", 0.2628, 0.7486, 0.0659], ["C", "2i", 0.2683, 0.6351, 0.9814], ["C", "2i", 0.3428, 0.0311, 0.3883], ["C", "2i", 0.398, 0.4014, 0.5966], ["C", "2i", 0.4282, 0.8812, 0.2186], ["C", "2i", 0.4325, 0.7765, 0.1404], ["C", "2i", 0.4405, 0.7404, 0.9235], ["C", "2i", 0.444, 0.0096, 0.4621], ["H", "2i", 0.0118, 0.5496, 0.2049], ["H", "2i", 0.0245, 0.8862, 0.5653], ["H", "2i", 0.042, 0.1871, 0.9853], ["H", "2i", 0.0566, 0.005, 0.8462], ["H", "2i", 0.1298, 0.2579, 0.6704], ["H", "2i", 0.0967, 0.5886, 0.942], ["H", "2i", 0.2119, 0.3152, 0.1926], ["H", "2i", 0.2249, 0.6533, 0.5538], ["H", "2i", 0.2912, 0.3666, 0.5309], ["H", "2i", 0.311, 0.511, 0.999], ["H", "2i", 0.3653, 0.4171, 0.737], ["H", "2i", 0.3965, 0.8609, 0.9019], ["H", "2i", 0.3859, 0.2108, 0.0391], ["H", "2i", 0.4421, 0.6535, 0.8631], ["H", "2i", 0.4295, 0.2849, 0.8634], ["H", "2i", 0.4379, 0.0975, 0.7245], ["H", "2i", 0.4961, 0.3037, 0.6035], ["H", "2i", 0.479, 0.4621, 0.4026]], "relaxed_in": "r²SCAN+rVV10", "before_relaxation": {"source": "a measured one from the Crystallography Open Database", "space_group": "P-1", "cell": {"a": 6.233, "b": 7.819, "c": 15.06, "alpha": 93.85, "beta": 96.35, "gamma": 105.91}, "sites": [["C", "2i", 0.0145, 0.4506, 0.258], ["C", "2i", 0.0162, 0.7927, 0.6163], ["C", "2i", 0.0806, 0.9334, 0.1517], ["C", "2i", 0.0876, 0.8317, 0.0741], ["C", "2i", 0.1089, 0.1941, 0.3139], ["C", "2i", 0.1108, 0.5352, 0.6721], ["C", "2i", 0.1212, 0.318, 0.25], ["C", "2i", 0.125, 0.6605, 0.6092], ["C", "2i", 0.2284, 0.3899, 0.6673], ["C", "2i", 0.2372, 0.0597, 0.3108], ["C", "2i", 0.2487, 0.9593, 0.2256], ["C", "2i", 0.259, 0.7514, 0.066], ["C", "2i", 0.2656, 0.6413, 0.9804], ["C", "2i", 0.344, 0.0306, 0.3887], ["C", "2i", 0.3871, 0.4001, 0.5979], ["C", "2i", 0.4237, 0.8804, 0.2175], ["C", "2i", 0.427, 0.7776, 0.1395], ["C", "2i", 0.433, 0.7429, 0.9225], ["C", "2i", 0.4442, 0.0093, 0.462], ["H", "2i", 0.0269, 0.5345, 0.2147], ["H", "2i", 0.0273, 0.8758, 0.5726], ["H", "2i", 0.0276, 0.1838, 0.9752], ["H", "2i", 0.0388, 0.0137, 0.8448], ["H", "2i", 0.1119, 0.2731, 0.6553], ["H", "2i", 0.1135, 0.6035, 0.9453], ["H", "2i", 0.2033, 0.3107, 0.201], ["H", "2i", 0.2101, 0.655, 0.561], ["H", "2i", 0.3022, 0.385, 0.5377], ["H", "2i", 0.3064, 0.5322, 0.9959], ["H", "2i", 0.3142, 0.3924, 0.727], ["H", "2i", 0.3897, 0.8483, 0.9047], ["H", "2i", 0.416, 0.2194, 0.0432], ["H", "2i", 0.4329, 0.665, 0.8687], ["H", "2i", 0.4544, 0.2762, 0.8642], ["H", "2i", 0.4589, 0.1021, 0.7339], ["H", "2i", 0.4614, 0.3051, 0.6035], ["H", "2i", 0.4991, 0.4833, 0.3927]]}}, "notes_on_the_results": {"notes": ["DFT reaches this structure both by itself and after a learned potential has taken the relaxation's first steps. No distortion of lower symmetry was looked for, except any that an order of spins or orbitals brings, so the crystal may be unstable against one.", "The strongest bonds, judged by their lengths, form separate C₃₈H₃₆ groups, and the shortest contact between those is H–H at 2.12 Å. Between atoms other than H it is C–C at 3.40 Å.", "No moments survive from a start with parallel spins.", "The band gap is indirect, from the zone-boundary point k = (0, 0.5, −0.5) to the zone-boundary point k = (0.5, 0, 0). The least direct gap lies at the zone-boundary point k = (−0.5, 0.5, 0.5). Here k is in the reciprocal axes of the conventional cell.", "In our tests on crystals of molecules, so narrow a gap in r²SCAN+rVV10 was typically 25 to 40% narrower than HSE06's, which may itself be too narrow."]}, "run_times": {"relaxation_and_ground_state": ["The learned potential PET-MAD, first guess at the structure, which DFT may not use (74 atoms): 43 s on 4 vCPUs (Intel Xeon).", "r²SCAN+rVV10 single point, 2 runs (74 atoms, 18 k-points, spin-polarised): 14 to 15 s each on 16 vCPUs (AMD EPYC).", "r²SCAN+rVV10 relaxation, 5 runs (74 atoms): from 13 s (12 k-points, 5 steps) to 39 s (18 k-points, 12 steps) on 16 vCPUs, summing to 2.1 min.", "r²SCAN+rVV10 single point with band energies, 2 runs (74 atoms, 18 k-points): 29 s (bands at 83 k-points) and 44 s (bands at 96 k-points) on 16 vCPUs (Intel Xeon).", "Together these used 64 vCPU-minutes."]}}